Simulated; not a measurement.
{"title": "H₂O adding across the Si–N back bond (to *NH) of (*N)₂(*NH)Si(OH), with a neighbouring group of the surface as the proton's relay, on β-Si₃N₄(0001) with 6.0 NH₂ and 6.0 NH per nm²", "sort": "addition across a back bond", "process": "chemical etching, by neutral molecules or atoms in a vacuum, with no ions, light or solvent", "equation": "(*N)₂(*NH)Si(OH) + H₂O(g) → (*N)₂Si(OH)₂···*NH₂", "notation": "A star marks an atom that is bound to the rest of the solid, a dot a dangling bond, and (g) one molecule or atom in the gas.", "surface": "β-Si₃N₄(0001) with 6.0 NH₂ and 6.0 NH per nm². On the reacting Si atom, OH took the place of NH₂.", "molecules": ["H₂O, water"], "series": [{"series": "A molecule breaks one of a surface atom's bonds (the etchant: H₂O; the surface: β-Si₃N₄(0001) with 6.0 NH₂ and 6.0 NH per nm²; the site: 1; the bond: to *NH (a back bond); the atom's end groups: (OH); the atom's bonds to the solid: 3)", "what_changes": "the proton's relay", "here": "a group of the surface"}, {"series": "A molecule breaks one of a surface atom's bonds (the etchant: H₂O; the proton's relay: a group of the surface; the surface: β-Si₃N₄(0001) with 6.0 NH₂ and 6.0 NH per nm²; the site: 1; the atom's end groups: (OH); the atom's bonds to the solid: 3; the kind of bond: one to the solid)", "what_changes": "the bond", "here": "to *NH (a back bond)"}, {"series": "A molecule breaks one of a surface atom's bonds (the etchant: H₂O; the proton's relay: a group of the surface; the atom's end groups: (OH); the atom's bonds to the solid: 3; the kind of bond: one to the solid)", "what_changes": "the surface and its site, and where an atom has unlike bonds the one that breaks", "here": "β-Si₃N₄(0001) with 6.0 NH₂ and 6.0 NH per nm²; site 1; (*N)₂(*NH)Si(OH); bond to *NH (a back bond)"}, {"series": "A molecule breaks one of a surface atom's bonds (the etchant: H₂O; the proton's relay: a group of the surface; the surface: β-Si₃N₄(0001) with 6.0 NH₂ and 6.0 NH per nm²; the site: 1; the atom's end groups at first: (OH); the kind of bond: one to the solid; the earlier steps' gas: H₂O)", "what_changes": "the number of earlier steps on that atom, and where an atom has unlike bonds the one that breaks", "here": "0, (*N)₂(*NH)Si(OH), bond to *NH (a back bond)"}], "method": {"slab": "The slab was cut from the bulk crystal, with five atomic planes. Its lowest layers are held at the bulk's places, and their cut bonds are capped with H. Its top was annealed with the learned potential PET-MAD-S 1.6, and r²SCAN+rVV10 then chose among several forms. For this record DFT relaxed all but the 60 held atoms of the slab's 158 (Si₄₅N₆₈H₄₄O), in a periodic cell of 13.16 by 13.16 Å at 120° (1.50 nm²) that is 25 Å high. The cell's sides and the held atoms' places were set beforehand, with our DFT code, another plane-wave PAW code.", "dft": "Plane-wave PAW DFT in VASP 6.6.1, with a cutoff of 500 eV, the Γ point alone, Gaussian smearing of 0.01 eV and a dipole correction. Each gas is one molecule in a box, at the same cutoff. The PAW datasets are VASP's H_GW, N_GW_new, O_GW_new and Si, whose projectors are applied in real space on slabs. Structures were converged on r²SCAN+rVV10's own forces, to 0.03 eV/Å unless a doubt says otherwise, by our optimiser, in which a learned potential only chooses the next point. Each energy is then a single point from a fresh start, with its total moment held at a whole number. Where a closed shell on a slab had orbitals that polarise easily, or a narrow gap, a start with opposed moments was tried too, and a triplet if that won, if the gap was narrow or, in r²SCAN+rVV10, if one atom had filled and empty levels close together. A molecule with a small gap was tried at other total moments. Other methods began from r²SCAN+rVV10's moments, and on a slab kept an open shell's total. The lowest state is given, and that search can miss a lower one. The values in HSE06-D3(BJ), rev-vdW-DF2 and RPBE are such single points on r²SCAN+rVV10's structures, and not those methods' own minima or saddles. RPBE has no dispersion term, so can put a state that dispersion binds, as it does a large adsorbed molecule, far too high. Short launches in RPBE start each run, seed its spins, and print the charges of r²SCAN+rVV10's orbitals, which they then hold still. Their energies and forces, of which VASP can warn, aren't used. HSE06's exact exchange is on VASP's coarser grid (PRECFOCK = Fast), which by an estimate puts about 1% of such cases off by 0.02 to 0.05 eV, or over 10% of a small value.", "search": "Paths were searched with the potential PET-MAD (PET-MAD-S 1.6, learned from r²SCAN without spin), with D3(BJ) added. From 3 choices of reacting atoms it relaxed 158 poses with the bonds half made, tried to climb from 8 of them to saddles, and drove the bonds from 42 other starts, and found 12 paths, repeats included. 5 of the lowest paths were then tried in DFT. The record gives one that runs downhill from the gas if there is one, and otherwise the lowest, preferring those without side reactions. Each saddle has a negative curvature in DFT, and was followed down on both sides. A lower path, or another reaction altogether, may exist. Any barrier between the gas and the path's start wasn't searched for in DFT. Beside those counts, a second search from 27 new starts, with another learned potential, offered DFT two further paths. The lowest product was also sought by a second search, from new starts. Products were only sought at the bonds that have a relay nearby.", "clusters": "A value “on a cluster” is the slab's in HSE06-D3(BJ), plus the named method's less HSE06-D3(BJ)'s on H15N5O2Si3, which is cut from each structure around the reacting atoms, with H on its 9 cut bonds. A gas is its own cluster. Those runs are PySCF's, all-electron and scalar-relativistic (X2C), with density fitting and no counterpoise correction. The functionals are in x2c-TZVPPall with added diffuse functions, and the VV10 and rVV10 terms are evaluated on densities that were converged without them. CCSD(T) is on restricted Hartree–Fock orbitals in x2c-TZVPPall, with a frozen core, and without the empty natural orbitals that MP2 and HSE06 hardly fill. MP2 adds those orbitals and the step to x2c-QZVPPall with diffuse functions, without extrapolating. Whatever the cluster leaves out, such as most of a molecule's binding by dispersion, stays the hybrid's. As a test of the cut, the change from r²SCAN+rVV10 to HSE06-D3(BJ) in the barrier differs by 0.01 eV between cluster and slab, or 0% of that value. In six steps of deposition, ωB97M-V's values on a cluster lay a mean 0.07 eV (6%) from its values on the whole slab in our DFT code, mostly binding more, and 0.19 eV (25%) for one adsorption.", "zero_point_terms": "They are harmonic, from the vibrations of 15 atoms at and around the reacting bonds, with all the others held. DFT's are from central differences of 0.03 Å, which soften the turning of an X–H, so that a free H₂'s or HF's reads up to about 200i cm⁻¹. "}, "known_errors": ["Where 17 saddles from the same search were set against experiments, mostly for small molecules on silicon and metals, r²SCAN+rVV10's energy from the gas was off by 0.38 eV on average (70% of their mean size), and too low in 16. Against seven measured activation energies of eliminations from silanes, halodisilanes and germanes in the gas, r²SCAN+rVV10 with zero-point terms was off by 0.18 eV on average (8%), and missed our mark on the changes between like reactions (0.28 eV off, or about 100% of their mean size). On those molecules ωB97M-V (7%) and CCSD(T) (5%) met our marks. The highest step of one atom's removal didn't predict the measured activation energies of eight whole etches of Si and SiO₂, and missed our mark. Three of those, all by halogens or their atoms, had a stage for which no path to a stable product was found, and the other five were off by 0.8 eV on average (about 80%). These checks, and any counts of repeated searches, are from calculations in our DFT code, another code. The quickest 26 of 28 steps that were searched afresh in both codes had the same sort of outcome, though in one a search found only a part of the path. Their r²SCAN+rVV10 barriers and other energies differed by a mean 0.018 eV (under 2%), and by at most 0.05 eV but for two reaction energies (0.13 and 0.28 eV), whose searches probably found different products. The other 2 weren't compared.", "In a random 44 steps with a whole barrier, a harder search from another seed moved that by a mean 0.04 eV (3%), and lowered no highest saddle by over 0.05 eV, but in two it found only a barrier 0.3 or 0.5 eV (5 or 48%) higher. Of eight with a partial or stray path, it lowered one by 1.05 eV (75% of those barriers' mean). Of 11 with no barrier, it gave a saddle in one. ", "Energies are electronic ones, extrapolated to no smearing, with no zero-point, thermal or entropy terms and no spin–orbit coupling. They hold for this slab and coverage, and the slab's size wasn't varied for this case."], "doubts": ["The crystal's own narrow channels run straight through the slab, to its held back."], "reacting_bonds": {"mechanism_searched": "The reacting Si atom gains OH, and its N gains H. The proton goes by way of a neighbouring group of the surface, which takes it and gives up one of its own. The learned potential found no product in which those two stay apart, so they may keep a dative bond (···).", "site_and_mechanism": "by a relay", "bonds_to_form": ["Si85–O159", "N140–H160", "N99–H146"], "bonds_to_break": ["O159–H160", "N140–H146"], "bonds_free_to_break_or_stay": ["Si85–N99"]}, "outcome": "One saddle was found on the path.", "values": [{"quantity": "barrier", "definition": "The energy of the saddle less that of the adsorbed complex. The path itself starts 0.16 eV above the latter, and no barrier between those two was calculated.", "eV": {"r²SCAN+rVV10": 2.03, "CCSD(T) on a cluster": 2.22, "HSE06-D3(BJ)": 2.13, "rev-vdW-DF2": 1.95, "RPBE": 2.45, "ωB97M-V on a cluster": 2.19}, "agreement": "The slab's 3 methods with dispersion span 0.18 eV, or 9% of r²SCAN+rVV10's value.", "zero_point_term_to_add_eV": {"r²SCAN+rVV10": 0.01}}, {"quantity": "saddle's energy from the gas", "definition": "The energy of the saddle less that of the reactants apart. It's negative where the saddle lies below the gas's level.", "eV": {"r²SCAN+rVV10": 1.46, "CCSD(T) on a cluster": 1.71, "HSE06-D3(BJ)": 1.6, "rev-vdW-DF2": 1.42, "RPBE": 2.2, "ωB97M-V on a cluster": 1.67}, "agreement": "The slab's 3 methods with dispersion agree on the sign, and span 0.18 eV, or 12% of r²SCAN+rVV10's value. RPBE, without dispersion, has the same sign as r²SCAN+rVV10.", "zero_point_term_to_add_eV": {"r²SCAN+rVV10": 0.09}}, {"quantity": "reverse barrier", "definition": "The energy of the saddle less that of the path's end.", "eV": {"r²SCAN+rVV10": 0.5, "CCSD(T) on a cluster": 0.6, "HSE06-D3(BJ)": 0.52, "rev-vdW-DF2": 0.44, "RPBE": 0.47, "ωB97M-V on a cluster": 0.61}, "agreement": "The slab's 3 methods with dispersion span 0.08 eV, or 16% of r²SCAN+rVV10's value.", "zero_point_term_to_add_eV": {"r²SCAN+rVV10": -0.07}}, {"quantity": "adsorption energy", "definition": "The energy of the adsorbed complex less that of the reactants apart. It's negative where the gas binds, before it reacts. Only places near the reacting sites were searched.", "eV": {"r²SCAN+rVV10": -0.56, "CCSD(T) on a cluster": -0.51, "HSE06-D3(BJ)": -0.53, "rev-vdW-DF2": -0.53, "RPBE": -0.25, "ωB97M-V on a cluster": -0.52}, "agreement": "The slab's 3 methods with dispersion agree on the sign, and span 0.03 eV, or 5% of r²SCAN+rVV10's value. RPBE, without dispersion, has the same sign as r²SCAN+rVV10.", "zero_point_term_to_add_eV": {"r²SCAN+rVV10": 0.08}}, {"quantity": "reaction energy", "definition": "The energy of the path's end less that of the reactants apart. It's negative where the step releases energy. The product is the minimum in which this path ends, and may not be the lowest.", "eV": {"r²SCAN+rVV10": 0.96, "CCSD(T) on a cluster": 1.1, "HSE06-D3(BJ)": 1.08, "rev-vdW-DF2": 0.99, "RPBE": 1.73, "ωB97M-V on a cluster": 1.06}, "agreement": "The slab's 3 methods with dispersion agree on the sign, and span 0.12 eV, or 13% of r²SCAN+rVV10's value. RPBE, without dispersion, has the same sign as r²SCAN+rVV10.", "zero_point_term_to_add_eV": {"r²SCAN+rVV10": 0.16}}], "rate_constants": {"about": "log₁₀ of rates in s⁻¹ over one saddle at one site, by harmonic transition-state theory. Each takes its method's energies, and r²SCAN+rVV10's quantum vibrations of the atoms that the zero-point terms cover, with those under 50 cm⁻¹ raised to that. The spread is that of the methods with dispersion. It isn't the whole error, since tunnelling, other paths, anharmonic motion and the other atoms' entropy are left out. None is given where a barrier is too low for the theory, or from a molecule that the method binds by under 3kT. They haven't been checked against measurements, and aren't rates of growth or etching.", "tables": [{"of": "From the gas over the saddle. It's for a free site and an ideal gas at 1 Torr, and holds while adsorbed molecules mostly desorb again. None is given where they would mostly fill the site.", "rates": [{"celsius": 25, "log10_per_second": {"r²SCAN+rVV10": -24.2, "CCSD(T) on a cluster": -28.3, "HSE06-D3(BJ)": -26.5, "rev-vdW-DF2": -23.5, "RPBE": -36.7, "ωB97M-V on a cluster": -27.7}, "spread_in_decades": 4.8}, {"celsius": 250, "log10_per_second": {"r²SCAN+rVV10": -13.3, "CCSD(T) on a cluster": -15.7, "HSE06-D3(BJ)": -14.7, "rev-vdW-DF2": -12.9, "RPBE": -20.5, "ωB97M-V on a cluster": -15.4}, "spread_in_decades": 2.8}, {"celsius": 600, "log10_per_second": {"r²SCAN+rVV10": -7.5, "CCSD(T) on a cluster": -8.9, "HSE06-D3(BJ)": -8.3, "rev-vdW-DF2": -7.3, "RPBE": -11.8, "ωB97M-V on a cluster": -8.7}, "spread_in_decades": 1.6}]}, {"of": "From the adsorbed complex over the saddle. The molecule can desorb instead, so this doesn't rank gases by how readily they react.", "rates": [{"celsius": 25, "log10_per_second": {"r²SCAN+rVV10": -22.8, "CCSD(T) on a cluster": -26.0, "HSE06-D3(BJ)": -24.6, "rev-vdW-DF2": -21.5, "RPBE": -30.0, "ωB97M-V on a cluster": -25.6}, "spread_in_decades": 4.5}, {"celsius": 250, "log10_per_second": {"r²SCAN+rVV10": -8.4, "CCSD(T) on a cluster": -10.2, "HSE06-D3(BJ)": -9.4, "rev-vdW-DF2": -7.7, "RPBE": -12.5, "ωB97M-V on a cluster": -10.0}, "spread_in_decades": 2.5}, {"celsius": 600, "log10_per_second": {"r²SCAN+rVV10": -0.8, "CCSD(T) on a cluster": -1.9, "HSE06-D3(BJ)": -1.4, "rev-vdW-DF2": -0.4, "RPBE": null, "ωB97M-V on a cluster": -1.8}, "spread_in_decades": 1.5}]}, {"of": "Backwards from the path's end over the saddle.", "rates": [{"celsius": 25, "log10_per_second": {"r²SCAN+rVV10": 5.4, "CCSD(T) on a cluster": 3.7, "HSE06-D3(BJ)": 5.0, "rev-vdW-DF2": 6.5, "RPBE": 5.9, "ωB97M-V on a cluster": 3.5}, "spread_in_decades": 3.0}, {"celsius": 250, "log10_per_second": {"r²SCAN+rVV10": 8.6, "CCSD(T) on a cluster": 7.6, "HSE06-D3(BJ)": 8.3, "rev-vdW-DF2": 9.2, "RPBE": 8.9, "ωB97M-V on a cluster": 7.5}, "spread_in_decades": 1.7}, {"celsius": 600, "log10_per_second": {"r²SCAN+rVV10": 10.2, "CCSD(T) on a cluster": 9.6, "HSE06-D3(BJ)": 10.1, "rev-vdW-DF2": 10.6, "RPBE": 10.4, "ωB97M-V on a cluster": 9.6}, "spread_in_decades": 1.0}]}]}, "notes": ["A separate search over sites and conformers found no product of this equation alone that lies more than 0.05 eV below this path's."], "states": {"about": "All of these are r²SCAN+rVV10's, unless a key names another method. An atom's number is its place in the cell, and a bonded neighbour is any atom within about 1.3 times the sum of the covalent radii, which at a saddle can be a mere contact. Energies count from the surface before the step, with any arriving gas far away. An imaginary wavenumber is from DFT's curvature along a direction that the optimiser's model gave, so its size is roughly a lower limit. Stiff vibrations are the harmonic ones above 1300 cm⁻¹, of the atoms around the reacting bonds alone. A slab's gap and edges are those of the whole thin slab at its k-points, surface states and underside included, so they aren't the material's own. Where a molecule has no bound empty level, its LUMO is a state of its box. The dipole is the whole cell's, and is positive where its positive end is on top. Bader's charges are from VASP's smooth valence density, in basins that critic2 found, and in tests lay up to 0.23 e from those of our DFT code (about 6% of Si's, and 10% of H's). ", "in_order": [{"state": "the surface before the step", "is": "a minimum", "lengths_Å": {"N99–H146": 2.25, "N140–H146": 1.01, "Si85–N99": 1.71}, "stiff_vibrations_per_cm": [1532, 3390, 3432, 3505, 3603], "bonded_neighbours_Å": {"Si85": "O157 1.64, N99 1.71, N94 1.72, N79 1.74", "N99": "H132 1.02, Si85 1.71, Si72 1.71", "N140": "H146 1.01, H144 1.01, Si89 1.73", "H146": "N140 1.01"}, "bader_charges_e": {"Si85": 3.13, "N99": -2.02, "N140": -1.67, "H146": 0.47}, "gap_eV": {"r²SCAN+rVV10": 3.91, "HSE06-D3(BJ)": 4.39}, "band_edges_from_the_vacuum_eV": {"r²SCAN+rVV10": {"highest_filled": -4.49, "lowest_empty": -0.58}, "HSE06-D3(BJ)": {"highest_filled": -5.08, "lowest_empty": -0.69}}, "dipole_e_Å": 0.55, "angles_deg": {"Si85–N99–Si72": 128}}, {"state": "the arriving gas", "is": "a molecule of H₂O", "lengths_Å": {"O159–H160": 0.96}, "stiff_vibrations_per_cm": [1629, 3778, 3882], "bonded_neighbours_Å": {"O159": "H160 0.96, H161 0.96", "H160": "O159 0.96"}, "bader_charges_e": {"O159": -1.25, "H160": 0.62}, "homo_lumo_gap_eV": {"r²SCAN+rVV10": 7.19, "HSE06-D3(BJ)": 7.95}}, {"state": "the adsorbed complex", "is": "a minimum off the path, the lowest that was found with the gas whole, which may lie at another site", "energy_eV": -0.56, "lengths_Å": {"O159–H160": 0.98, "H160–O157": 1.86, "O159–H143": 2.27}, "stiff_vibrations_per_cm": [1530, 1650, 3353, 3362, 3505, 3523, 3604, 3838], "bonded_neighbours_Å": {"H143": "N139 1.02", "O157": "H158 0.98, Si85 1.66", "O159": "H161 0.96, H160 0.98", "H160": "O159 0.98"}, "bader_charges_e": {"H143": 0.47, "O157": -1.51, "O159": -1.29, "H160": 0.66, "sum over the atoms from the gas": -0.01}, "gap_eV": {"r²SCAN+rVV10": 3.84, "HSE06-D3(BJ)": 4.28}, "dipole_e_Å": 0.62}, {"state": "the path's start", "is": "a minimum", "energy_eV": -0.4, "lengths_Å": {"Si85–O159": 3.69, "N140–H160": 2.02, "N99–H146": 2.05, "O159–H160": 0.98, "N140–H146": 1.01, "Si85–N99": 1.72}}, {"state": "the saddle", "is": "a saddle", "energy_eV": 1.46, "lengths_Å": {"Si85–O159": 1.8, "N140–H160": 1.06, "N99–H146": 1.6, "O159–H160": 1.67, "N140–H146": 1.11, "Si85–N99": 1.8}, "angles_deg": {"H160–O159–Si85": 126, "N99–Si85–O159": 83, "O159–H160–N140": 136, "H146–N140–H160": 91, "N140–H146–N99": 155, "Si85–N99–H146": 114}, "imaginary_wavenumber_per_cm": 228, "bonded_neighbours_Å": {"Si85": "O157 1.73, O159 1.80, N99 1.80, N79 1.82, N94 1.86", "N99": "H132 1.02, Si72 1.72, Si85 1.80", "N140": "H144 1.01, H160 1.06, H146 1.11, Si89 1.81", "H146": "N140 1.11", "O159": "H161 0.98, Si85 1.80", "H160": "N140 1.06"}, "bader_charges_e": {"Si85": 3.14, "N99": -1.96, "N140": -1.62, "H146": 0.53, "O159": -1.48, "H160": 0.56, "sum over the atoms from the gas": -0.28}, "gap_eV": {"r²SCAN+rVV10": 3.59, "HSE06-D3(BJ)": 4.05}, "dipole_e_Å": 0.75}, {"state": "the path's end", "is": "a minimum", "energy_eV": 0.96, "lengths_Å": {"Si85–O159": 1.76, "N140–H160": 1.02, "N99–H146": 1.03, "O159–H160": 1.99, "N140–H146": 1.88, "Si85–N99": 1.89}, "stiff_vibrations_per_cm": [1525, 1647, 3172, 3202, 3399, 3444, 3586, 3808], "bonded_neighbours_Å": {"Si85": "O157 1.73, O159 1.76, N79 1.80, N94 1.83, N99 1.89", "N99": "H132 1.03, H146 1.03, Si72 1.78, Si85 1.89", "N140": "H144 1.01, H160 1.02, Si89 1.73", "H146": "N99 1.03", "O159": "H161 0.98, Si85 1.76", "H160": "N140 1.02"}, "bader_charges_e": {"Si85": 3.14, "N99": -1.82, "N140": -1.68, "H146": 0.51, "O159": -1.49, "H160": 0.49, "sum over the atoms from the gas": -0.35}, "gap_eV": {"r²SCAN+rVV10": 3.82, "HSE06-D3(BJ)": 4.31}, "dipole_e_Å": 0.6}]}, "structures": {"about": "Positions in Å of the reacting groups and the atoms that hold them, with the vacuum along +z. The minima and saddles are r²SCAN+rVV10's. The slab is periodic in its plane, so two bonded atoms may be printed a cell apart.", "the path's start": "Si72 -1.15 2.41 11.56; N79 1.96 1.39 11.55; Si85 1.55 2.21 13.02; Si89 -2.68 0.22 13.03; N94 2.19 3.81 13.13; N99 -0.15 2.43 12.96; H132 -0.42 3.21 13.57; N140 -2.17 1.02 14.48; H144 -2.87 1.26 15.16; H146 -1.44 1.72 14.39; O157 2.09 1.45 14.35; O159 0.34 0.04 15.76; H160 -0.54 0.28 15.42; H161 0.46 -0.87 15.40", "the saddle": "Si72 -1.17 2.46 11.54; N79 1.88 1.34 11.63; Si85 1.37 2.02 13.24; Si89 -2.70 0.19 12.95; N94 2.10 3.72 13.11; N99 -0.30 2.64 13.01; H132 -0.46 3.56 13.41; N140 -1.94 1.06 14.34; H144 -2.51 1.26 15.16; H146 -1.40 1.93 13.92; O157 2.50 1.75 14.53; O159 0.51 0.58 13.89; H160 -1.03 0.58 14.54; H161 1.09 -0.19 13.75", "the path's end": "Si72 -1.21 2.45 11.51; N79 1.90 1.35 11.62; Si85 1.47 2.00 13.24; Si89 -2.68 0.19 13.03; N94 2.11 3.71 13.12; N99 -0.30 2.65 13.02; H132 -0.43 3.61 13.39; N140 -2.16 1.00 14.47; H144 -2.83 1.03 15.23; H146 -0.87 2.11 13.69; O157 2.63 1.70 14.49; O159 0.54 0.67 13.90; H160 -1.24 0.72 14.80; H161 1.07 -0.14 13.77"}, "run_times": ["relaxations with the learned potential PET-MAD and D3(BJ) (158 atoms): 111 s on 8 vCPUs (AMD EPYC).", "search for the lowest product with the learned potential PET-MAD and D3(BJ), 3 runs (161 atoms): 556 to 1,283 s each on 16 vCPUs (AMD EPYC).", "search for the step's paths with the learned potential PET-MAD and D3(BJ) (161 atoms): 19,230 s on 16 vCPUs (AMD EPYC).", "starts for a second search with the learned potential PET-MAD and D3(BJ) (161 atoms): 756 s on 8 vCPUs (AMD EPYC).", "searches for saddles and their ends with a learned potential, and not DFT (161 atoms): 234 s on one shared H100.", "single points on a second search's paths with the learned potential PET-MAD and D3(BJ) (161 atoms): 314 s on 4 vCPUs (AMD EPYC).", "first guesses at the step's saddles with the learned potential PET-MAD and D3(BJ) (161 atoms): 467 s on 16 vCPUs (AMD EPYC).", "relaxations with a learned potential, and not DFT (161 atoms): 36 s on one shared H100.", "checks of the proposed structures with the learned potential PET-MAD and D3(BJ) (161 atoms): 24 s on 8 vCPUs (AMD EPYC).", "single points of a molecule or a capped cluster in HSE06-D3(BJ), ωB97M-V, r²SCAN+rVV10, in a triple-zeta basis, in PySCF, 5 runs (3 to 25 atoms): 12 to 174 s each on 8 vCPUs (AMD EPYC).", "CCSD(T) of a molecule or a capped cluster in a triple-zeta basis, with MP2 in a quadruple-zeta one, in PySCF, 4 runs (22 to 25 atoms): 1,020 to 1,987 s each on 16 vCPUs (AMD EPYC, Intel Xeon).", "CCSD(T) of a molecule or a capped cluster in a triple-zeta basis, with MP2 in a quadruple-zeta one, in PySCF (3 atoms): 6 s on 8 vCPUs (AMD EPYC)."]}